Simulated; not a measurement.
{"formula": "LiGdCl4", "space_group": "I4_1/a", "property": "infrared spectrum", "method": {"name": "r²SCAN, from the harmonic vibrations at Γ and the Born charges, with those charges from Berry phases, and with the electronic permittivity in HSE06", "program": "dft", "known_error": "In our tests of r²SCAN on 200 measured infrared and Raman lines of 41 crystals, half of the frequencies were within 1.6% and nine in ten within 7%, soft ones worst, but no intensity was compared with a measurement; none of those tests was on a magnet."}, "notes": ["In our tests HSE06's electronic permittivity was 5% below the measured one in MnO, and 7 to 25% below PBEsol+U's in four oxides.", "By symmetry, the optical modes are 3Ag + 5Bg + 5Eg, seen in Raman spectra alone; 4Au + 4Eu, seen in infrared spectra alone; and 3Bu, seen in neither.", "Only a few kinds of bond are examined in naming a mode's motion, so it may also stretch others.", "The lines are at their harmonic, transverse frequencies. Stability away from Γ wasn't calculated. Intensities are areas, averaged over directions and for a mole of the formula as it's written. A relative one has the largest as 100, and is null where symmetry forbids the line. Brackets give the direction of the field that is absorbed. Only the main shares of the kinetic energy are given.", "The remaining notes are on the crystal's structure and ground state.", "The gap of a halide in r²SCAN is typically 25 to 35% too narrow, by our tests.", "r²SCAN can choose the wrong magnetic order, or give one to a crystal that really has none."], "caution": "The crystal's structure or ground state is in some doubt; see the notes after the results.", "structure": {"origin_choice": 2, "cell": {"a": 6.465, "c": 13.201}, "sites": [["Li", "4a", 0, 0.25, 0.125], ["Gd", "4b", 0, 0.25, 0.625], ["Cl", "16f", 0.1702, 0.0322, 0.7952]], "relaxed_in": "r²SCAN", "starting_structure": "a measured one from the Crystallography Open Database"}, "values": {"infrared_active_lines": 8, "strongest_line_cm-1": 335, "its_intensity_km_per_mol": 585, "total_intensity_km_per_mol": 1480, "highest_polar_longitudinal_frequency_cm-1": 394, "lines": [{"frequency_cm-1": 80, "symmetry": "Eu (⊥ c)", "relative_intensity": 17, "raman_active": false, "kinetic_energy": "Cl 86%"}, {"frequency_cm-1": 86, "symmetry": "Eg", "relative_intensity": null, "raman_active": true, "kinetic_energy": "Gd 69%, Cl 29%"}, {"frequency_cm-1": 89, "symmetry": "Ag", "relative_intensity": null, "raman_active": true, "kinetic_energy": "Cl 100%"}, {"frequency_cm-1": 99, "symmetry": "Bg", "relative_intensity": null, "raman_active": true, "kinetic_energy": "Gd 73%, Cl 18%"}, {"frequency_cm-1": 107, "symmetry": "Au (∥ c)", "relative_intensity": 17, "raman_active": false, "kinetic_energy": "Cl 81%, Gd 17%"}, {"frequency_cm-1": 108, "symmetry": "Eg", "relative_intensity": null, "raman_active": true, "kinetic_energy": "Cl 76%, Gd 23%"}, {"frequency_cm-1": 123, "symmetry": "Bg", "relative_intensity": null, "raman_active": true, "kinetic_energy": "Cl 89%"}, {"frequency_cm-1": 127, "symmetry": "Au (∥ c)", "relative_intensity": 10, "raman_active": false, "kinetic_energy": "Cl 55%, Gd 29%, Li 16%"}, {"frequency_cm-1": 133, "symmetry": "Bu", "relative_intensity": null, "raman_active": false, "kinetic_energy": "Cl 100%"}, {"frequency_cm-1": 139, "symmetry": "Ag", "relative_intensity": null, "raman_active": true, "kinetic_energy": "Cl 100%"}, {"frequency_cm-1": 162, "symmetry": "Eu (⊥ c)", "relative_intensity": 30, "raman_active": false, "kinetic_energy": "Cl 76%, Gd 20%"}, {"frequency_cm-1": 186, "symmetry": "Eg", "relative_intensity": null, "raman_active": true, "kinetic_energy": "Cl 97%"}, {"frequency_cm-1": 187, "symmetry": "Eu (⊥ c)", "relative_intensity": 31, "raman_active": false, "kinetic_energy": "Cl 83%, Gd 16%"}, {"frequency_cm-1": 199, "symmetry": "Bg", "relative_intensity": null, "raman_active": true, "kinetic_energy": "Cl 73%, Li 20%"}, {"frequency_cm-1": 209, "symmetry": "Au (∥ c)", "relative_intensity": 24, "raman_active": false, "kinetic_energy": "Cl 92%"}, {"frequency_cm-1": 209, "symmetry": "Bu", "relative_intensity": null, "raman_active": false, "kinetic_energy": "Cl 100%"}, {"frequency_cm-1": 216, "symmetry": "Bg", "relative_intensity": null, "raman_active": true, "kinetic_energy": "Cl 89%"}, {"frequency_cm-1": 223, "symmetry": "Eg", "relative_intensity": null, "raman_active": true, "kinetic_energy": "Cl 78%"}, {"frequency_cm-1": 254, "symmetry": "Bu", "relative_intensity": null, "raman_active": false, "kinetic_energy": "Cl 100%"}, {"frequency_cm-1": 254, "symmetry": "Ag", "relative_intensity": null, "raman_active": true, "kinetic_energy": "Cl 100%"}, {"frequency_cm-1": 257, "symmetry": "Au (∥ c)", "relative_intensity": 24, "raman_active": false, "kinetic_energy": "Li 74%, Cl 26%", "motion": "stretches Li–Cl"}, {"frequency_cm-1": 291, "symmetry": "Bg", "relative_intensity": null, "raman_active": true, "kinetic_energy": "Li 67%, Cl 31%", "motion": "stretches Li–Cl"}, {"frequency_cm-1": 335, "symmetry": "Eu (⊥ c)", "relative_intensity": 100, "raman_active": false, "kinetic_energy": "Li 91%", "motion": "stretches Li–Cl"}, {"frequency_cm-1": 346, "symmetry": "Eg", "relative_intensity": null, "raman_active": true, "kinetic_energy": "Li 81%, Cl 19%", "motion": "stretches Li–Cl"}]}, "ground_state": {"method": "r²SCAN", "program": "dft", "energy_above_hull_meV_per_atom": 1, "magnetic_order": "ferromagnetic", "kind_of_order_is_decided_in_this_method": false}, "notes_on_the_results": {"notes": ["The Born charges, as means over directions and each element's atoms, are 1.19 for Li, 3.80 for Gd and −1.25 for Cl. A line's dipole needn't follow from the mean Born charges, since their principal values run from −1.83 to −0.62 for Cl.", "The remaining notes are on the crystal's structure and ground state.", "Learned potentials relaxed some other structures of this formula and put them higher, and DFT didn't calculate them, so one may still be lower.", "The magnetic order is undecided, since the lowest states are too close to rank with confidence."]}, "run_times": {"this_property": ["r²SCAN finite-difference Γ-point phonons with their ground state (12 atoms, 32 k-points, spin-polarised): 74 s on 16 vCPUs (AMD EPYC).", "r²SCAN single point with Berry-phase polarisation, 3 runs (12 atoms, 4×4×4 k-mesh, spin-polarised): 13 to 83 s each on 4 vCPUs, summing to 2.0 min.", "r²SCAN single point with Berry-phase polarisation, 8 runs (12 atoms, 4×4×4 k-mesh, spin-polarised): 12 to 19 s each on 16 vCPUs (AMD EPYC), summing to 1.9 min.", "HSE06 single point (12 atoms, 16 k-points, spin-polarised): 20 s on 16 vCPUs (AMD EPYC).", "HSE06 DFPT permittivity and Born charges with their ground state (12 atoms, 16 k-points, further k-points of its own for the field's response, spin-polarised): 1.8 min on 32 vCPUs (AMD EPYC).", "Together these used 2.0 vCPU-hours."]}}